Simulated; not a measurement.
{"formula": "Ca3BiP", "space_group": "C2/m", "property": "band gap", "method": {"name": "HSE06, without phonons or spin–orbit coupling, but for the values that name the coupling", "program": "dft", "known_error": "In our tests on 56 compounds of Tl, Pb or Bi, HSE06 without spin–orbit coupling missed the measured gap by 0.5 eV on average, and was usually too wide."}, "notes": ["The change that spin–orbit coupling makes to the gap is from HSE06 made self-consistent with it.", "In our tests on 16 gaps under 4 eV, HSE06 with the coupling was 0.2 eV narrower than measured on average, and it can be 1 eV narrower in an ionic crystal.", "Coordinates of k are in the reciprocal axes of the conventional cell."], "caution": "The crystal's structure or ground state is in some doubt; see the notes after the results.", "structure": {"cell": {"a": 15.826, "b": 4.755, "c": 8.274, "beta": 112.78}, "sites": [["Ca", "2a", 0, 0, 0], ["Ca", "2c", 0, 0, 0.5], ["Ca", "4i", 0.2547, 0, 0.3189], ["Ca", "4i", 0.3545, 0, 0.0393], ["Bi", "4i", 0.4083, 0, 0.7053], ["P", "4i", 0.1634, 0, 0.8131]], "relaxed_in": "r²SCAN+rVV10", "starting_structure": "a calculated one from the Alexandria database"}, "values": {"band_gap_eV": 1.19, "gap_type": "indirect", "valence_top_at": "Γ", "conduction_bottom_at": "zone-boundary point k = (0.5, 0.5, −0.5)", "least_direct_gap_eV": 1.51, "least_direct_gap_at": "Γ", "band_gap_with_spin_orbit_eV": 0.96, "least_direct_gap_with_spin_orbit_eV": 1.29}, "ground_state": {"method": "r²SCAN+rVV10", "program": "dft", "energy_above_hull_meV_per_atom": 58, "band_gap_eV": 0.92, "band_gap_with_spin_orbit_eV": 0.73, "magnetic_order": "none"}, "notes_on_the_results": {"notes": ["The remaining notes are on the crystal's structure and ground state.", "The crystal lies 58 meV per atom above another structure of this formula, one from OQMD in space group Pnma."]}, "run_times": {"this_property": ["HSE06 single point with band energies (10 atoms, 72 k-points, bands at 1 k-point): 33 s on 16 vCPUs (Intel Xeon).", "HSE06 single point (10 atoms, 16 k-points): 10 s on 16 vCPUs (Intel Xeon).", "HSE06+SOC single point (10 atoms, 16 k-points): 63 s on 16 vCPUs (Intel Xeon).", "Together these used 28 vCPU-minutes."]}}